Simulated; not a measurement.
{"formula": "NaTl2AsCl6", "space_group": "R-3", "property": "band gap", "method": {"name": "HSE06, without phonons or spin–orbit coupling, but for the values that name the coupling", "program": "dft"}, "notes": ["HSE06's band edges were sought on its k-mesh, at points where the ground state's bands lie at or near their edges, and where its own levels pointed to a narrower gap. So a place that symmetry doesn't fix is usually taken from those bands, and is only rough.", "The change that spin–orbit coupling makes to the gap is from HSE06 made self-consistent with it.", "In our tests on five halides of Tl or Pb, HSE06's gap with the coupling was 0.4 to 1.0 eV narrower than the measured one.", "Coordinates of k are in the reciprocal axes of the conventional cell."], "values": {"band_gap_eV": 4.07, "gap_type": "indirect", "valence_top_at": "near k = (0.17, 0.17, 1.5)", "conduction_bottom_at": "zone-boundary point k = (0.5, 0, 0.5)", "least_direct_gap_eV": 4.17, "least_direct_gap_at": "zone-boundary point k = (0, 0, 1.5)", "band_gap_with_spin_orbit_eV": 4.03, "least_direct_gap_with_spin_orbit_eV": 4.14}, "structure": {"cell": {"a": 7.335, "c": 17.059}, "sites": [["Na", "3a", 0, 0, 0], ["Tl", "6c", 0, 0, 0.2542], ["As", "3b", 0, 0, 0.5], ["Cl", "18f", 0.0206, 0.4465, 0.25]], "relaxed_in": "r²SCAN+rVV10", "starting_structure": "a calculated one from the Alexandria database"}, "ground_state": {"method": "r²SCAN+rVV10", "program": "dft", "energy_above_hull_meV_per_atom": 30, "band_gap_eV": 3.48, "band_gap_with_spin_orbit_eV": 3.44, "magnetic_order": "none"}, "notes_on_the_results": {"on_the_method": {"known_error": "In our tests on ten ionic halides to which it gave 4 to 6 eV, HSE06 was 1.1 to 2.6 eV narrower than the measured band gap."}}, "run_times": {"this_property": ["HSE06 single point with band energies, 2 runs (10 atoms): 17 s (16 k-points, bands at 3 k-points) and 27 s (3×3×3 k-mesh, bands at 4 k-points) on 16 vCPUs (Intel Xeon).", "HSE06+SOC single point with band energies (10 atoms, 16 k-points, bands at 3 k-points): 2.0 min on 16 vCPUs (Intel Xeon).", "Together these used 43 vCPU-minutes."]}}